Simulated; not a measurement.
{"formula": "Mg3N2", "space_group": "P6_3/mmc", "property": "lattice thermal conductivity", "of": {"temperature_K": 300}, "method": {"name": "the phonons' Boltzmann equation with three-phonon, four-phonon and isotope scattering, and wave-like tunnelling between branches, on forces from r²SCAN", "program": "The DFT code, phono3py 4.13 and FourPhonon 1.3, with our own scripts for the force constants", "known_error": "In our test of r²SCAN near 300 K on 44 crystals that are bonded in three dimensions, it lay typically 13% above single crystals' measured values and 50% above polycrystals', and one in ten was off by a factor of 2."}, "notes": ["The conductivity is a mean over directions, for the perfect lattice as it is at 0 K, whether or not that survives to this temperature.", "The force constants were fitted to the forces in 68 randomly displaced supercells, with Born charges found by perturbation theory with r²SCAN.", "The strongest bonds set the cubic forces' share, which says little of a loosely held atom.", "The carriers' medians are weighted by the heat that each mode carries, and that of the free path needn't be the product of the other two. These medians follow whichever modes still carry the heat, so more scattering can raise them.", "Branches are counted from the lowest at each wavevector.", "The phonons' mesh has 1,125 wavevectors, and a listed mode's share of the heat is that of all its equivalent wavevectors together. The modes nearest Γ also stand for the longer waves that the mesh misses, so their shares, and those of the lowest frequencies, depend on the mesh.", "Tunnelling between branches is in the conductivity, and is left out of the shares of the heat and of the medians.", "An element's sites are numbered in the order in which the structure lists them.", "Wavevectors q are in the reciprocal axes of the conventional cell.", "The remaining notes are on the crystal's structure and ground state.", "The gap in r²SCAN is typically 20 to 30% too narrow, by our tests."], "caution": "The crystal's structure or ground state is in some doubt; see the notes after the results.", "values": {"conductivity_W_per_m_K": 12, "conductivity_by_axis_W_per_m_K": {"a": 10, "b": 10, "c": 15}, "isotopically_pure_conductivity_W_per_m_K": 12, "conductivity_in_100_nm_grains_W_per_m_K": 8.2, "conductivity_by_axis_within_one_100_nm_grain_W_per_m_K": {"a": 7.2, "b": 7.2, "c": 10}, "frequency_below_which_heat_is_carried_in_100_nm_grains_cm-1": {"50%": 159, "90%": 359}, "percent_of_heat_by_the_lowest_three_branches_in_100_nm_grains": 41, "lattice_thermal_diffusivity_mm2_per_s": 4.7, "isochoric_heat_capacity_MJ_per_m3_K": 2.47, "heat_carriers": {"median_free_path_nm": 19, "median_speed_km_per_s": 5.0, "median_lifetime_ps": 3.0, "percent_of_heat_capacity_that_carries_half_the_heat": 1.7}, "frequency_below_which_heat_is_carried_cm-1": {"50%": 120, "90%": 330}, "percent_of_heat_by_frequency_cm-1": {"0 to 50": 17, "50 to 100": 27, "100 to 150": 16, "150 to 200": 12, "200 to 250": 10, "250 to 300": 6, "300 to 350": 4, "350 to 400": 3, "400 to 450": 1, "over 450": 4}, "percent_of_heat_by_branch": {"1": 17, "2": 19, "3": 18, "4": 9, "5": 8, "6": 4, "7 to 30": 26}, "modes_that_carry_the_most_heat": [{"branch": 2, "at": "q = (1/15, 0, 0)", "equivalent_wavevectors": 6, "frequency_cm-1": 43, "speed_km_per_s": 5.8, "lifetime_ps": 45, "percent_of_heat": 4.6}, {"branch": 3, "at": "q = (1/15, 0, 1/5)", "equivalent_wavevectors": 12, "frequency_cm-1": 84, "speed_km_per_s": 8.9, "lifetime_ps": 11, "percent_of_heat": 4.4}, {"branch": 3, "at": "q = (1/15, 0, 0)", "equivalent_wavevectors": 6, "frequency_cm-1": 67, "speed_km_per_s": 8.9, "lifetime_ps": 16, "percent_of_heat": 4.0}, {"branch": 2, "at": "q = (1/15, 0, 1/5)", "equivalent_wavevectors": 12, "frequency_cm-1": 51, "speed_km_per_s": 5.2, "lifetime_ps": 27, "percent_of_heat": 3.8}, {"branch": 3, "at": "q = (0, 0, 1/5)", "equivalent_wavevectors": 2, "frequency_cm-1": 50, "speed_km_per_s": 8.9, "lifetime_ps": 51, "percent_of_heat": 3.2}, {"branch": 1, "at": "q = (1/15, 0, 1/5)", "equivalent_wavevectors": 12, "frequency_cm-1": 48, "speed_km_per_s": 5.2, "lifetime_ps": 22, "percent_of_heat": 2.9}, {"branch": 1, "at": "q = (0, 0, 1/5)", "equivalent_wavevectors": 2, "frequency_cm-1": 32, "speed_km_per_s": 5.8, "lifetime_ps": 85, "percent_of_heat": 2.2}, {"branch": 2, "at": "q = (0, 0, 1/5)", "equivalent_wavevectors": 2, "frequency_cm-1": 32, "speed_km_per_s": 5.8, "lifetime_ps": 85, "percent_of_heat": 2.2}], "heat_capacity_weighted_anharmonic_linewidth_percent_of_frequency": 2.4, "cubic_forces_at_classical_thermal_displacements_percent_of_harmonic": 16, "four_phonon_percent_of_heat_carrying_phonons_scattering": 5, "tunnelling_percent_of_conductivity": 4}, "structure": {"cell": {"a": 3.458, "c": 12.08}, "sites": [["Mg", "2b", 0, 0, 0.25], ["Mg", "4f", "1/3", "2/3", 0.0793], ["N", "2a", 0, 0, 0], ["N", "2c", "1/3", "2/3", 0.25]], "relaxed_in": "r²SCAN", "starting_structure": "a guess, made by putting other elements into another crystal's structure, and relaxing or resizing it with learned potentials"}, "ground_state": {"method": "r²SCAN", "program": "dft", "energy_above_hull_meV_per_atom": 67, "magnetic_order": "none"}, "notes_on_the_results": {"notes": ["The conductivity would be 5% higher without four-phonon scattering, and 1% lower in the relaxation-time approximation.", "Our own correction for the longest sound waves, which phono3py's mesh samples poorly, gives 11% of the conductivity.", "The grains' walls are taken to scatter every phonon. The conductivity in grains includes 0.48 W/(m K) of tunnelling, which was calculated again with the walls' scattering added to the modes' widths. The values by axis within one grain include tunnelling.", "Tunnelling isn't calculated again for the mean values without four-phonon scattering and with one isotope of each element, but is held at 0.48 W/(m K).", "By the fitted force constants, the lowest optical mode at Γ is 143 cm⁻¹, moving the atoms mostly perpendicular to c, with 77% of its kinetic energy on Mg (77% on Mg2) and 23% on N (23% on N1); and the lowest mode of the waves that double the cell, at A, is 79 cm⁻¹, moving the atoms mostly perpendicular to c, with 73% of its kinetic energy on Mg (49% on Mg2 and 24% on Mg1) and 27% on N (14% on N1 and 13% on N2). A mode can be low because its atoms are heavy, so these shares needn't show which atom is held most loosely.", "A separate calculation of its harmonic spectrum, by frozen waves, found no imaginary mode at its own wavevectors.", "The remaining notes are on the crystal's structure and ground state.", "The crystal lies 67 meV per atom above another structure of this formula, one from the Materials Project in space group Ia-3."]}, "run_times": {"this_property": ["Drawing of randomly displaced supercells: 1 s on 4 vCPUs (AMD EPYC).", "r²SCAN single point, 58 runs: from 7 s (40 atoms, 15 k-points) to 22 s (50 atoms, 20 k-points) on 16 vCPUs, summing to 10 min.", "r²SCAN single point, 14 runs (30 atoms): from 11 s (18 k-points) to 16 s (20 k-points) on 4 vCPUs (AMD EPYC), summing to 3.1 min.", "r²SCAN DFPT permittivity and Born charges with their ground state (10 atoms, 192 k-points, further k-points of its own for the field's response): 12 s on 16 vCPUs (AMD EPYC).", "phono3py and FourPhonon, phonon Boltzmann transport with three-phonon scattering and randomly sampled four-phonon processes, after a fit of force constants to given forces (10 atoms, 1,125 three-phonon q-points): 3.1 min on 16 vCPUs (AMD EPYC).", "Together these used 3.8 vCPU-hours."]}}